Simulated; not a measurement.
{"formula": "Co7Rh", "space_group": "P-6m2", "property": "Bader charges", "method": {"name": "r²SCAN, with Bader's analysis of the density", "program": "our DFT code", "known_error": "In our tests on over 100 crystals, our DFT code's and VASP's mean charges of an element differed by 0.01 e in the median, and by about 0.3 e at most, in perchlorates, where our DFT code's match a calculation with all the electrons."}, "notes": ["Sites are numbered by element in the order of the structure's list, and are given only where an element's atoms differ by 0.05 e or more.", "A Bader charge is not an oxidation state: in a salt it's usually smaller, and in an alloy it also counts how the atoms share the space.", "Our own script averages the atoms' charges, and gives any maximum of the density on a bond between two like atoms of a non-metal or metalloid to those atoms.", "Electrons between the atoms, as in an electride, count as an atom's unless the density has a maximum there.", "The remaining notes are on the crystal's structure and ground state.", "r²SCAN puts the magnetic metals Cr, Fe and Co too low in energy beside many of their compounds, so one that has been made can seem unstable, most of all where that element is among its competing phases.", "r²SCAN can give a metal moments that are too large, or that the real one lacks, and can choose the wrong order."], "caution": "The crystal's structure or ground state is in some doubt; see the notes after the results.", "values": {"mean_charges_e": {"Co": 0.08, "Rh": -0.55}, "charges_of_unlike_sites_e": {"Co1": 0.04, "Co2": 0.09, "Co3": 0.08}, "mean_basin_volumes_Å3": {"Co": 10.7, "Rh": 14.5}}, "structure": {"cell": {"a": 5.038, "c": 4.063}, "sites": [["Co", "1a", 0, 0, 0], ["Co", "3j", 0.5046, 0.4954, 0], ["Co", "3k", 0.8331, 0.1669, 0.5], ["Rh", "1d", "1/3", "2/3", 0.5]], "relaxed_in": "r²SCAN", "starting_structure": "a calculated one from the Alexandria database"}, "ground_state": {"method": "r²SCAN", "program": "our DFT code", "energy_above_hull_meV_per_atom": 39, "magnetic_order": "ferromagnetic"}, "notes_on_the_results": {"notes": ["The remaining notes are on the crystal's structure and ground state.", "The ground state leaves out spin–orbit coupling, which is strong on Rh, and can change or remove the moments, and with them the order and any gap."]}, "run_times": {"this_property": ["Our DFT code, r²SCAN single point with Bader charges (8 atoms, 1,200 k-points, spin-polarised): 2.1 min on 4 vCPUs (AMD EPYC)."]}}